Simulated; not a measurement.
{"formula": "Pd9PtSb2", "space_group": "P4/mmm", "property": "relaxed structure and formation energy", "method": {"name": "r²SCAN", "program": "dft", "known_error": "On alloys and other crystals with few anions or none in our tests, it missed measured formation enthalpies by 0.05 eV per atom and volumes by 1.5% on average. Its competing phases and elements may have used any of our builds. Put on one zero, their energies agreed within 0.13 meV per atom in nine of ten, but about one magnetic run in fifty ended in another state."}, "notes": ["A learned potential took the relaxation's first steps, and DFT finished it. No distortion of lower symmetry was looked for, except any that an order of spins or orbitals brings, so the crystal may be unstable against one.", "The values with spin–orbit coupling rest on a further run, with no atom moved. All the others leave it out.", "The hull is built from a list of measured and predicted phases of these elements, in the same method. Most of those were relaxed by a learned potential and then loosely by DFT, which in a few left the potential's cell as it was.", "In our tests the cohesive energies of 22 transition metals missed by 0.4 eV per atom on average, and a compound carries its elements' errors in proportion.", "The states at the Fermi level are averaged over about 0.1 eV.", "A label such as Pd1 counts that element's sites, in the structure's order.", "The formation energy is relative to fcc Pd (ferromagnetic in r²SCAN, unlike the real metal; the moments lower that metal by about 10 meV per Pd atom), fcc Pt and rhombohedral Sb.", "Our list of phases has no other structure of this formula, so none was compared."], "structure": {"cell": {"a": 3.99, "c": 11.905}, "sites": [["Pd", "1a", 0, 0, 0], ["Pd", "2e", 0, 0.5, 0.5], ["Pd", "2g", 0, 0, 0.3345], ["Pd", "4i", 0, 0.5, 0.1647], ["Pt", "1c", 0.5, 0.5, 0], ["Sb", "2h", 0.5, 0.5, 0.3234]], "relaxed_in": "r²SCAN", "before_relaxation": {"source": "a calculated one from the Alexandria database", "space_group": "P4/mmm", "cell": {"a": 4.027, "c": 12.007}, "sites": [["Pd", "1a", 0, 0, 0], ["Pd", "2e", 0, 0.5, 0.5], ["Pd", "2g", 0, 0, 0.3344], ["Pd", "4i", 0, 0.5, 0.1647], ["Pt", "1c", 0.5, 0.5, 0], ["Sb", "2h", 0.5, 0.5, 0.3236]]}}, "values": {"formation_energy_eV_per_atom": -0.271, "energy_above_hull_meV_per_atom": 37, "cohesive_energy_eV_per_atom": 4.24, "band_gap_eV": 0.0, "states_at_fermi_level_per_eV_per_atom": 0.59, "unenhanced_sommerfeld_coefficient_mJ_per_K2_per_mol_of_atoms": 1.39, "density_g_per_cm3": 12.23, "volume_Å3_per_atom": 15.79, "magnetic_order": "none", "formation_energy_with_spin_orbit_eV_per_atom": -0.267, "band_gap_with_spin_orbit_eV": 0.0, "states_at_fermi_level_with_spin_orbit_per_eV_per_atom": 0.59, "dimensions_of_bonding": 3, "is_polar": false, "nearest_neighbours_Å": {"Pd–Sb": 2.75, "Pd–Pd": 2.8, "Pd–Pt": 2.8}, "neighbours": {"Pd1": "8 Pd at 2.80 Å and 4 Pt at 2.82 Å [cuboctahedron]", "Pd2": "8 Pd (4 at 2.80 and 4 at 2.82 Å) and 4 Sb at 2.90 Å [cuboctahedron]", "Pd3": "8 Pd (4 at 2.80 and 4 at 2.84 Å) and 4 Sb at 2.82 Å [cuboctahedron]", "Pd4": "2 Sb at 2.75 Å, 8 Pd (2 at 2.80, 4 at 2.82 and 2 at 2.84 Å) and 2 Pt at 2.80 Å [cuboctahedron]", "Pt": "12 Pd (8 at 2.80 and 4 at 2.82 Å) [cuboctahedron]", "Sb": "12 Pd (4 at 2.75, 4 at 2.82 and 4 at 2.90 Å) [cuboctahedron]"}, "shortest_distances_of_other_pairs_Å": {"Pt–Sb": 3.85, "Pt–Pt": 3.99, "Sb–Sb": 3.99}, "lowest_mixture_of_other_formulas": [{"formula": "Pd5Sb", "space_group": "C2/m", "share_of_atoms": 0.689, "formation_energy_eV_per_atom": -0.315, "structure_is_by_analogy": true}, {"formula": "Pd20Sb7", "space_group": "R-3", "share_of_atoms": 0.2, "formation_energy_eV_per_atom": -0.439, "structure_is_from": "the Materials Project"}, {"formula": "PdPt3", "space_group": "Cmmm", "share_of_atoms": 0.111, "formation_energy_eV_per_atom": -0.03, "structure_is_from": "Alexandria"}], "energy_above_that_mixture_meV_per_atom": 37}, "notes_on_the_results": {"notes": ["The relaxed crystal is itself among the listed phases, one from Alexandria.", "No lower state came from starting with parallel or opposed spins."]}, "run_times": {"relaxation_and_ground_state": ["The learned potential PET-MAD, first guess at the structure, which DFT may not use (12 atoms): 9 s on 4 vCPUs (Intel Xeon).", "r²SCAN single point, 9 runs (12 atoms): from 15 s (200 k-points, light settings) to 65 s (486 k-points) on 4 vCPUs (Intel Xeon), summing to 4.4 min.", "r²SCAN single point, 3 runs (24 atoms, spin-polarised, light settings): from 30 s (100 k-points) to 46 s (128 k-points) on 16 vCPUs (Intel Xeon), summing to 1.8 min.", "r²SCAN relaxation (12 atoms, 196 k-points, 6 steps): 19 s on 16 vCPUs (Intel Xeon).", "r²SCAN single point with band energies (12 atoms, 256 k-points, bands at 126 k-points): 25 s on 16 vCPUs (Intel Xeon).", "r²SCAN single point with density of states (12 atoms, 150 k-points, 1,200-point k-mesh for the density of states): 20 s on 16 vCPUs (Intel Xeon).", "r²SCAN+SOC single point with density of states (12 atoms, 150 k-points, 1,200-point k-mesh for the density of states): 23 s on 16 vCPUs (AMD EPYC).", "Together these used 70 vCPU-minutes."]}}